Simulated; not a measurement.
{"material": "amorphous Al₅₄B₂₅Si₁₆Sr₅ oxide", "nominal_atomic_percent": {"Al": 21.14, "B": 9.78, "O": 60.86, "Si": 6.26, "Sr": 1.96}, "how_its_cells_were_made": "The learned potential PET-MAD-S 1.6 cooled 6 melts of about 100 atoms (starting temperature 3200 to 4100 K) at 88 to 110 K/ps, with its pressure corrected to DFT's, to 45% of their starting temperature, and then to 300 K in a few ps. VASP, in r²SCAN+rVV10 without spin, then relaxed each glass's atoms and volume at 0 K. Springs kept the hot anions from pairing. So fast a quench leaves more disorder than a real glass has, and the composition may really crystallise or unmix.", "cell": "Number 2 of 6. One cell's values scatter about the glass's.", "atoms_in_the_cell": {"Al": 20, "B": 10, "O": 59, "Si": 6, "Sr": 2}, "structure": {"method": "A learned potential's quench, last relaxed in r²SCAN+rVV10 by our DFT code.", "cubic_cell_side_angstrom": 10.448, "positions_angstrom": {"Al": [[7.32, 7.28, 6.14], [7.02, 5.28, 3.61], [3.9, 5.58, 10.42], [6.03, 0.5, 10.14], [3.31, 3.71, 8.07], [1.38, 10.38, 4.47], [1.93, 6.38, 6.85], [4.64, 6.63, 5.32], [2.86, 9.12, 2.0], [9.34, 5.84, 5.01], [0.92, 5.22, 9.25], [8.86, 6.86, 2.36], [0.28, 2.75, 5.32], [5.35, 6.84, 2.18], [7.41, 2.43, 1.95], [9.72, 4.13, 1.92], [2.67, 4.63, 4.27], [2.79, 0.6, 9.8], [5.69, 5.13, 7.84], [9.37, 6.8, 8.26]], "B": [[8.62, 9.56, 2.29], [9.67, 1.34, 3.1], [3.9, 2.54, 0.13], [6.57, 0.13, 3.37], [8.11, 3.43, 5.62], [4.78, 8.98, 3.99], [5.0, 8.41, 10.27], [0.38, 7.65, 4.76], [1.32, 2.99, 0.44], [4.03, 7.41, 8.31]], "O": [[0.67, 6.9, 8.43], [6.84, 1.44, 3.38], [8.72, 2.73, 8.79], [6.95, 4.71, 8.96], [6.44, 3.84, 2.57], [2.01, 4.89, 7.84], [7.46, 8.93, 6.57], [2.1, 5.82, 0.18], [9.51, 0.17, 2.41], [5.33, 6.02, 3.83], [4.38, 8.36, 2.78], [5.6, 9.42, 0.45], [6.73, 10.41, 8.64], [9.08, 2.51, 2.73], [2.79, 2.1, 7.86], [4.69, 8.36, 5.15], [5.86, 6.41, 6.63], [1.98, 5.47, 2.92], [0.59, 6.53, 5.61], [8.91, 5.07, 3.23], [9.1, 0.2, 7.81], [8.63, 8.31, 8.83], [3.11, 5.83, 5.5], [2.41, 2.07, 0.32], [4.79, 3.83, 7.15], [2.7, 9.67, 0.36], [7.4, 9.56, 2.93], [4.39, 6.07, 8.75], [7.1, 6.51, 2.09], [4.43, 1.36, 9.83], [4.05, 3.62, 3.77], [9.45, 5.28, 9.21], [9.03, 8.49, 1.58], [4.68, 7.24, 0.51], [5.35, 10.24, 3.94], [3.09, 7.58, 7.4], [7.71, 6.63, 4.6], [3.86, 3.81, 9.81], [4.49, 5.22, 1.61], [9.95, 7.27, 3.8], [4.65, 8.45, 8.93], [0.04, 1.31, 4.24], [8.7, 6.35, 6.76], [10.26, 5.95, 1.38], [0.17, 2.02, 7.01], [4.51, 2.62, 1.38], [0.82, 8.86, 5.03], [1.7, 3.54, 5.11], [8.41, 3.85, 0.71], [0.88, 3.54, 9.75], [1.46, 0.18, 8.65], [7.04, 4.0, 5.09], [2.42, 10.28, 3.16], [1.64, 7.84, 1.8], [9.41, 3.97, 5.5], [0.81, 3.28, 1.65], [7.09, 1.44, 0.62], [2.03, 0.62, 5.92], [8.06, 2.21, 6.31]], "Si": [[8.32, 4.12, 9.56], [7.88, 9.53, 7.99], [4.82, 3.82, 2.37], [9.04, 1.77, 7.57], [1.62, 1.14, 7.36], [1.42, 6.26, 1.67]], "Sr": [[0.39, 8.89, 10.2], [5.23, 2.12, 5.38]]}}, "density": {"method": "The volume that VASP's r²SCAN+rVV10 gave after the learned potential's quench.", "known_error": "It was 4% from the measured density (root mean square) in 45 oxide glasses and dense films.", "g_per_cm3": 2.82}, "thermal_conductivity": {"method": "Calculated by the harmonic theory of Allen and Feldman, in r²SCAN+rVV10 without spin, by our plane-wave PAW DFT code. That relaxed the cell's atoms again at its volume, to 0.003 eV/Å, and found its force constants by perturbation theory, at 500 eV and Γ. They were interpolated to 4×4×4 wavevectors, with the long-ranged forces of the Born charges. A mode's diffusivity sums its couplings to the others by the heat flux, and we gave that sum's delta function a Gaussian's standard deviation of 1.6 meV, which is four spacings of the lower half of the modes. The modes have Bose–Einstein statistics, and the structure is frozen at every temperature. Anharmonicity, the long free paths of sound waves, any electrons' heat and a film's interfaces are left out.", "known_error": "It usually reads low, and it failed its check on films. For about 55 bulk oxide glasses at room temperature, it gave a median 0.8 of the measured value, and 0.65 to 1.1 for eight in ten. About a quarter of those were measured as diffusivities, which we multiplied by our own heat capacities. For 19 oxide and nitride films the median was 0.8 too, but that range was 0.5 to 1.6, and it predicted the changes between one laboratory's films no better than assuming none. In–Zn and In–Ga–Zn oxides read 0.45 to 0.75, and no oxide of Hf or Zr could be checked. Other temperatures are nearly unchecked, and the cold values can be much lower still, as Si₃N₄'s was at 100 K.", "at_300_k_w_per_m_k": 0.992, "along_x_y_and_z_at_300_k_w_per_m_k": [0.985, 1.02, 0.973], "by_temperature_w_per_m_k": {"100 K": 0.431, "150 K": 0.642, "200 K": 0.797, "250 K": 0.91, "300 K": 0.992, "400 K": 1.1, "500 K": 1.17, "600 K": 1.21}}, "dielectric_response": {"method": "Perturbation theory in r²SCAN+rVV10 by our DFT code, on a shifted 2×2×2 mesh, with the ions' part from the harmonic modes at Γ. One soft mode can dominate that part in a cell.", "known_error": "These weren't themselves checked against measurements. In 356 oxide cells both constants were a median 2% above those of a method in VASP, whose static constant erred by about 25% against measured oxides. That one was 1.6 to 1.8 times too high for five of nine films with much La or Zr, and only 0.4 to 0.6 of the four highest measured constants, those of Nb₂O₅, SrTa₂O₆, LaLuO₃ and a bismuth borate.", "electronic_dielectric_constant": 2.55, "static_dielectric_constant": 6.82, "mean_born_charges_e": {"Al": 2.75, "B": 2.18, "O": -1.71, "Si": 3.2, "Sr": 2.49}}, "run_times": ["r²SCAN+rVV10 relaxation, perturbation theory with a field and Allen–Feldman sums in our DFT code (97 atoms): 292 s on 16 vCPUs (AMD EPYC)."]}